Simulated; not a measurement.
{"formula": "YAu2Ga", "space_group": "R-3m", "property": "orbital make-up of the electronic states", "method": {"name": "r²SCAN, with Löwdin's projections of the states", "program": "our DFT code", "known_error": "In our tests on 61 crystals, our DFT code and VASP agreed within 0.05 eV on a centre and 1 point on a share nine times in ten, but another choice of orbitals often changes a share by 10 to 60% of itself, and typically moves a centre by 0.1 eV, or by 0.3 for an early metal's d and 0.7 for a metal's p."}, "notes": ["Our DFT code projects the states on free atoms' orbitals, made orthogonal by Löwdin's method, and our own script averages over energy, so counts and shares are approximate.", "A shell's centre is the mean energy of the middle 80% of its filled states, over all its element's atoms, and its marks are the means around their 10% and 90% points. Its count includes its share of the bonds, so a formally empty shell has one too.", "Energies are from the Fermi level, and states are counted down to −12 eV, or −17 for Y 4d, Ga 4s and Ga 4p. A shell may have gaps between its marks, so its centre is a mean and needn't be a level. Weight in a distant band can pull a mark far out, and the centre too.", "Densities of states are of both spins, and are converged to about 5%, except beside narrow peaks and in dips. Those at the Fermi level are averaged over about 0.1 eV, so beside a steep edge they take in its tail.", "The rest of the states lies in shells that aren't named, such as most elements' outer s, or in no orbital, as between the atoms. Most metals' empty p shells aren't projected on, so their neighbours' counts and shares take in part of that weight.", "The d shell of Y is wide enough to take in part of the neighbours' states, so its weight in the filled states and at the Fermi level can be too high.", "These states are calculated without spin–orbit coupling, which would split Au 5d."], "structure": {"cell": {"a": 4.587, "c": 13.228}, "sites": [["Y", "3a", 0, 0, 0], ["Au", "6c", 0, 0, 0.2282], ["Ga", "3b", 0, 0, 0.5]], "relaxed_in": "r²SCAN", "starting_structure": "a calculated one from the Alexandria database"}, "values": {"filled_shells": {"Y 4d": {"electrons_per_atom": 2.1, "centre_eV": -3.13, "lower_mark_eV": -6.8, "upper_mark_eV": -0.4}, "Au 5d": {"electrons_per_atom": 9.6, "centre_eV": -5.08, "lower_mark_eV": -6.2, "upper_mark_eV": -3.9}, "Ga 4s": {"electrons_per_atom": 1.3, "centre_eV": -6.57, "lower_mark_eV": -9.0, "upper_mark_eV": -1.6}, "Ga 4p": {"electrons_per_atom": 2.5, "centre_eV": -3.33, "lower_mark_eV": -6.6, "upper_mark_eV": -0.5}}, "states_at_the_fermi_level_per_eV_per_atom": 0.38, "mean_states_per_eV_per_atom_in_ranges_from_the_fermi_level": {"−1.5 to 0 eV": 0.4, "−0.3 to 0 eV": 0.4, "0 to 0.3 eV": 0.35, "0 to 1.5 eV": 0.39}, "shares_at_the_fermi_level_percent": {"Y 4d": 38, "Ga 4p": 29, "Au 5d": 10, "Ga 4s": 4, "the rest": 19}, "states_at_the_fermi_level_per_eV_per_atom_of_its_element": {"Y 4d": 0.57, "Au 5d": 0.077, "Ga 4s": 0.059, "Ga 4p": 0.44}}, "ground_state": {"method": "r²SCAN", "program": "our DFT code", "energy_above_hull_meV_per_atom": 77, "magnetic_order": "none"}, "notes_on_the_results": {"notes": ["Within 1.5 eV of the Fermi level the density of states, per eV and atom and averaged over about 0.1 eV, is highest (0.55) at +0.60 eV. Within 1.5 eV of the Fermi level it is lowest (0.29) at the lower end of that range.", "The remaining notes are on the crystal's structure and ground state.", "Another structure of this formula, one from Alexandria in space group P6_3/mmc, lies 59 meV per atom below the crystal."]}, "run_times": {"this_property": ["Our DFT code, r²SCAN single point with density of states (4 atoms, 9×9×9 k-mesh, 17×17×17 k-mesh for the density of states): 46 s on 4 vCPUs (Intel Xeon)."]}}